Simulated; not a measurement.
{"formula": "BaSi2O5", "space_group": "Pnma", "property": "barrier to an ion's migration", "of": {"ion": "Ba", "charge": 2, "mechanism": "vacancy", "path": "the easiest"}, "method": {"name": "HSE06 in a supercell, on paths from nudged elastic bands in the learned potential PET-MAD", "program": "The DFT code, with UPET 0.3.1 and ASE 3.30 for the paths", "known_error": "In our tests on 21 barriers of charged defects in insulators, nearly all of them vacancies, HSE06 missed the measured one by 0.16 eV on average and was too low in 17, where r²SCAN missed by 0.13 eV."}, "notes": ["The barrier is the least energy, above the lowest form of one isolated vacancy, at which the hops that were found join into an endless path. The energy to make the vacancy, its binding to other defects, and zero-point motion are left out.", "The supercell has 64 atoms and repeats every 9.0 Å, with the crystal's lattice held. The vacancy is made by removing Ba²⁺, against a uniform background charge, so no polaron goes with it. The lattice is r²SCAN's, and HSE06's own could give another barrier. The potential has no notion of charge, so its own energies may be those of another charge.", "The potential's own figures and the size corrections come from structures that the learned potential PET-MAD relaxed and DFT didn't. The potential was trained on r²SCAN, and has no notion of charge.", "Each energy has its own size correction, for the strain between the defect and its periodic copies, which the potential finds in a cell of 256 atoms. By a sum over point charges, the charge's interaction with its copies makes the barrier too high by about 2.9 eV divided by the static permittivity, which wasn't calculated.", "HSE06 samples the supercell's whole zone with one special k-point.", "The search follows a limited number of forms and hops, and can miss a lower path.", "Fixed settings of the search for hops, unless a run says otherwise: BFGS relaxes the defect's forms to 0.015 eV/Å or for 150 steps, whichever comes first. Each hop is first relaxed halfway along, in up to 5 of the roomiest ways past the atoms in between. Only hops that may bear on a barrier, and a few more, get a band, by one of those ways. Another way gets one only if its middle lies below that band's top, so a lower way can be missed. A band starts with 5 to 9 images between its ends, and has springs of 1 eV/Å² and the improved tangent. FIRE moves it to 0.3 eV/Å or for 25 steps, and then, with its top image climbing and looser limits for the others, to 0.04 eV/Å or for 80 steps. A band that passes a resting place is split there. A top image that hasn't settled is then moved on its own, by BFGS. A hop is given up if its ends relax to other places, if over 0.12 eV/Å is left on its top image, or if an atom jumps over 2.2 Å between images. In a larger cell BFGS relaxes each form and saddle to 0.01 eV/Å or for 110 steps, with a saddle kept from moving along its band. Any band still running 120 minutes into the search is stopped, and so is any relaxation at 180 minutes.", "Fixed settings of DFT's correction of a hop: it takes up to 10 quasi-Newton steps, which start from the potential's force constants and move no atom over 0.2 Å. They end once the next is predicted to change the energy by under 0.02 eV, or 0.06 after the last that is allowed, and that change is added. A saddle whose first forces reach 0.15 eV/Å (rms) is also tested by a step off it, if any step is left. HSE06 takes its own such steps after the semilocal functional's, from that one's geometry and force constants wherever it has settled the cell.", "The remaining notes are on the crystal's structure and ground state.", "The gap in r²SCAN is typically 20 to 30% too narrow, by our tests."], "structure": {"cell": {"a": 13.56, "b": 7.699, "c": 4.632}, "sites": [["Ba", "4c", 0.0437, 0.25, 0.2155], ["Si", "8d", 0.1834, 0.5481, 0.6378], ["O", "4c", 0.3383, 0.25, 0.0446], ["O", "8d", 0.0865, 0.0374, 0.7618], ["O", "8d", 0.219, 0.0541, 0.3458]], "relaxed_in": "r²SCAN", "starting_structure": "a measured one from the Crystallography Open Database"}, "values": {"barrier_eV": 1.52, "path_crosses_the_crystal": "along c", "hops_calculated_in_DFT": [{"between": "two Ba sites", "length_Å": 4.63, "direction": "along c", "saddle_above_the_lowest_form_eV": 1.52}], "neighbours_of_the_moving_ion": {"at_the_limiting_saddle": "3 O at 2.46 to 2.77 Å, 2 more O at 3.09 Å and 4 Si at 3.43 to 3.62 Å", "nearest_other_atom_there": "O at 3.56 Å", "nearest_O_there_had_they_not_moved": "2.00 to 2.54 Å", "nearest_O_when_it_is_on_its_lattice_site": "9 at 2.73 to 3.07 Å"}, "size_correction_in_the_barrier_eV": 0.03, "by_the_learned_potential_alone": {"barrier_eV": 1.48, "energies_along_the_limiting_hop_without_size_correction_eV": [0.0, 0.18, 0.66, 1.0, 1.2, 1.36, 1.45, 1.2, 0.65, 0.19, 0.0], "limiting_hop_bows_by_Å": 0.6}}, "ground_state": {"method": "r²SCAN", "program": "dft", "energy_above_hull_meV_per_atom": 0, "magnetic_order": "none"}, "notes_on_the_results": {"notes": ["For comparison, r²SCAN by the DFT code puts the limiting saddle 1.61 eV above the same form of the vacancy, with the same correction for the cell's size, where HSE06 has 1.52.", "On the vacancy as r²SCAN had relaxed it, HSE06 found forces of 0.09 eV/Å (rms), and took 1 step, which moved atoms by up to 0.05 Å. On the saddle as r²SCAN had relaxed it, HSE06 found forces of 0.10 eV/Å (rms), and took 1 step, which moved atoms by up to 0.06 Å.", "Of 3 candidate hops, the potential has a finished band for each. With no correction for the cell's size, it has the limiting hop's top at 1.45 eV. The lowest hops that this calculation left to the potential are one of 4.50 Å, with its top at 2.39 eV; one of 4.81 Å, at 2.39 eV.", "In the supercell the potential has 1.45 eV for the saddle that limits its own easiest path, and on the same structures, with no atom moved, a second potential, PET-OMat, has 1.49 eV."]}, "run_times": {"this_property": ["HSE06 single point, 5 runs: from 13 s (32 atoms, 6 k-points) to 31 s (63 atoms, 1 k-point, charged cell) on 16 vCPUs (AMD EPYC), summing to 2.1 min.", "r²SCAN single point, 8 runs: from 11 s (32 atoms, 6 k-points) to 18 s (63 atoms, 1 k-point, charged cell) on 4 vCPUs (AMD EPYC), summing to 2.1 min.", "The learned potential PET-MAD, relaxations and nudged elastic bands for a vacancy's hops, then single points of the smaller cell in PET-OMat (63 atoms, at least 3 paths, minima and saddles relaxed again with 255 atoms): 7.7 min on 16 vCPUs (AMD EPYC).", "The learned potential PET-MAD, finite-difference Hessian to precondition DFT's steps, 2 runs (63 atoms): 37 to 38 s each on 4 vCPUs (Intel Xeon).", "Together these used 2.8 vCPU-hours."]}}